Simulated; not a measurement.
{"formula": "Ag2CrF8", "space_group": "P-1", "property": "lattice thermal conductivity", "of": {"temperature_K": 300}, "method": {"name": "harmonic phonons by finite displacements in r²SCAN", "program": "Our DFT code for the forces and phonopy 4.13 for the interpolation, with our own scripts for the force constants and sums", "known_error": "In our tests of r²SCAN, 11 of 136 crystals with a measured structure had an imaginary mode, and in 7 crystals whose lowest mode was at 20i to 73i cm⁻¹, VASP's lay within 9 cm⁻¹ of it."}, "notes": ["The remaining notes are on the crystal's structure and ground state.", "r²SCAN can choose the wrong magnetic order, or give one to a crystal that really has none."], "caution": "Some of these results are doubtful; see the notes after them.", "structure": {"cell": {"a": 4.219, "b": 5.315, "c": 6.708, "alpha": 68.28, "beta": 90.03, "gamma": 91.8}, "sites": [["Ag", "2i", 0.2291, 0.2916, 0.4131], ["Cr", "1a", 0, 0, 0], ["F", "2i", 0.2525, 0.0986, 0.7564], ["F", "2i", 0.2283, 0.7101, 0.1308], ["F", "2i", 0.2413, 0.2018, 0.1084], ["F", "2i", 0.2692, 0.7044, 0.5711]], "relaxed_in": "r²SCAN", "starting_structure": "a calculated one from the Alexandria database"}, "values": {"conductivity_W_per_m_K": null}, "ground_state": {"method": "r²SCAN", "program": "our DFT code", "energy_above_hull_meV_per_atom": 55, "magnetic_order": "antiferromagnetic"}, "notes_on_the_results": {"notes": ["No conductivity was calculated, since the Boltzmann equation needs every phonon to be real.", "With so small a gap the electrons are smeared by 0.15 eV, as a metal's are, which can put some of them across it.", "There are imaginary modes at 3 of the 8 wavevectors that were calculated. The lowest calculated mode is 41i cm⁻¹ at Γ. It has 50% of its kinetic energy on F and 40% on Ag, and moves the atoms mostly along b. F moves furthest. So the crystal would distort at 0 K, unless zero-point motion prevents it. Heat can make such a structure stable, which harmonic phonons can't show.", "The remaining notes are on the crystal's structure and ground state.", "Without a U, the gap in r²SCAN of a compound with moments on an open d shell can be several times too narrow."]}, "run_times": {"this_property": ["Our DFT code, r²SCAN single point, 272 runs (spin-polarised): from 90 s (22 atoms, 240 k-points) to 11 min (44 atoms, 288 k-points) on 16 vCPUs, summing to 17 h.", "phonopy, phonon spectrum and thermal properties from given force constants (11 atoms): 3 s on 4 vCPUs (AMD EPYC).", "phonopy, phonon density of states from given force constants (11 atoms): 2 s on 4 vCPUs (AMD EPYC).", "Together these used 279 vCPU-hours."]}}